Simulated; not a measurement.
{"formula": "Y2FeAu", "space_group": "P4/mmm", "property": "magnetic ground state among collinear orders", "method": {"name": "r²SCAN", "program": "dft", "known_error": "On metals of V to Ni other than oxides and halides in our tests, it told rightly whether a magnet has a net moment or is an antiferromagnet in 82 of 96, made strong magnets' net moments 14% too large on average, and gave moments to 13 of 22 that have no magnetic order. Its competing phases and elements may have used any of our builds. Put on one zero, their energies agreed within 0.13 meV per atom in nine of ten, but about one magnetic run in fifty ended in another state."}, "notes": ["The moments are spins alone, and a site's is that within a sphere whose radius is about 0.4 of its atom's shortest bond.", "The values with spin–orbit coupling rest on a further run, with no atom moved and the spins started along c. All the others leave it out.", "r²SCAN puts the magnetic metals Cr, Fe and Co too low in energy beside many of their compounds, so one that has been made can seem unstable, most of all where that element is among its competing phases.", "Plain r²SCAN's moments in the antiferromagnetic metals that we tested were about right where the measured ones are large, but 1 to 2 μB too high where those are about 2 μB or less. Plain r²SCAN also gives moments, small or large, to many metals that have no magnetic order."], "caution": "Some of these results are doubtful; see the notes after them.", "structure": {"cell": {"a": 3.491, "c": 7.244}, "sites": [["Y", "2g", 0, 0, 0.2438], ["Fe", "1c", 0.5, 0.5, 0], ["Au", "1d", 0.5, 0.5, 0.5]], "relaxed_in": "r²SCAN", "starting_structure": "a guess, made by putting other elements into a known structure and scaling its cell"}, "values": {"magnetic_order": "antiferromagnetic", "kind_of_order_is_decided_in_this_method": true, "net_moment_μB_per_formula_unit": 0.0, "site_moments_μB": {"Y": [0.2, -0.2], "Fe": [2.75, -2.75]}, "with_spin_orbit": {"sizes_of_spin_moments_μB": {"Y": 0.19, "Fe": 2.75}}, "without_it_on_the_same_k_points": {"sizes_of_spin_moments_μB": {"Y": 0.2, "Fe": 2.76}}, "list_of_orders": [{"order": "parallel spins", "energy_meV_per_magnetic_atom": 0}, {"order": "the ground state's order (spins opposed in none of the Fe–Fe pairs at 3.51 Å, none at 4.97 Å and all at 7.13 Å)", "energy_meV_per_magnetic_atom": 1.1}, {"order": "spins opposed in 1/4 of the Fe–Fe pairs at 3.51 Å, half at 4.97 Å and none at 7.13 Å", "energy_meV_per_magnetic_atom": 52}, {"order": "spins opposed in half of the Fe–Fe pairs at 3.51 Å, all at 4.97 Å and all at 7.13 Å", "energy_meV_per_magnetic_atom": 142}, {"order": "spins opposed in all of the Fe–Fe pairs at 3.51 Å, none at 4.97 Å and none at 7.13 Å", "energy_meV_per_magnetic_atom": 165}]}, "ground_state": {"method": "r²SCAN", "program": "dft", "energy_above_hull_meV_per_atom": 195}, "notes_on_the_results": {"notes": ["By their coarse meshes of k-points, the list's energies can be several meV off.", "Spins are parallel out to 6.98 Å, and opposed in all of the Fe–Fe pairs at 7.24 Å and in none at 7.81 Å. The spins form alternating (001) layers, 7.2 Å apart.", "This is the lowest state found from nine collinear starts. The list's distances and energies, per Fe, are from rougher runs with fewer k-points, on the structure relaxed from parallel spins. With the two compared states relaxed and with the full k-points, this state lies 5.8 meV per Fe below parallel spins. The list leaves out further states, from +146 up."]}}